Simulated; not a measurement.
{"formula": "BiCdS2Br", "space_group": "C2/m", "property": "point defect", "of": {"defect": "In on Cd's site", "site": ["Cd", "2a", 0, 0, 0]}, "method": {"name": "r²SCAN supercell at one k-point, searched from several starting structures in PBEsol, corrected for its size, and set against HSE06's band edges", "program": "VASP 6.6.1, with our DFT code for the band edges and the permittivity, and pydefect 0.10.1 for the correction"}, "notes": ["Charges from +1 to −1 were calculated, in a supercell of 50 atoms whose images lie 9.7 Å apart. There, at one mean-value k-point, away from Γ, VASP relaxed twelve defect structures with PBEsol, and then, with r²SCAN, the best at each charge that the defect held. A relaxation stops, often at its first step in the second functional, once it is predicted to gain under 4 meV more in the first or 8 meV in the second, and that gain is counted. One that runs out of steps may have up to 50 meV left. The size correction (after Kumagai and Oba) uses a static permittivity of 15 to 53 by axis. Of two sites it is on the one that is lowest at a charge of +1, by 0.09 eV in PBEsol. Its other charges were started only there, and on another site its levels may differ.", "Only the nearest neighbours are listed, so longer bonds may be left out. In such a compound of Bi, HSE06's gap may be too wide as well as too narrow, and the levels' depths err with it. The edges' error also passes into the formation energies of charged states, and of those with a shallow or localised carrier.", "The remaining notes are on the crystal's structure and ground state.", "Without spin–orbit coupling, the gap in r²SCAN of a compound of Pb, Bi or Po can be far wider than the real one, as it is in PbTe and Bi₂Te₃.", "With spin–orbit coupling a gap in r²SCAN is usually too narrow, so it needn't be nearer the real one than the gap without."], "caution": "Some of these results are doubtful; see the notes after them.", "structure": {"cell": {"a": 13.073, "b": 4.03, "c": 9.656, "beta": 91.58}, "sites": [["Bi", "4i", 0.283, 0, 0.1941], ["Cd", "2a", 0, 0, 0], ["Cd", "2c", 0, 0, 0.5], ["S", "4i", 0.0812, 0, 0.7564], ["S", "4i", 0.3563, 0, 0.9464], ["Br", "4i", 0.3625, 0, 0.57]], "relaxed_in": "r²SCAN", "starting_structure": "a measured one from the Crystallography Open Database"}, "values": {"host_band_gap_eV": 2.58, "stable_charges": null, "transition_levels": [{"charges": "+1/0", "above_valence_band_eV": null, "below_conduction_band_eV": null}], "formation_energy_with_fermi_level_at_valence_band_top_eV": {"+1": -1.56, "0": null}, "formation_energy_with_fermi_level_in_mid_gap_eV": -0.27, "growth_for_these_energies": {"favours_the_defect": "most", "chemical_potentials_from_elements_at_0_K_eV": {"In": -0.88, "Cd": -0.89}, "in_equilibrium_with": ["elemental Bi", "solid BiSBr from the Materials Project", "solid CdBr₂ from the Materials Project", "solid CdIn₂S₄ from the Materials Project"]}, "unpaired_electrons": {"+1": 0, "0": 1}}, "ground_state": {"method": "r²SCAN", "program": "our DFT code", "energy_above_hull_meV_per_atom": 0, "magnetic_order": "none"}, "notes_on_the_results": {"notes": ["Aligned by the mean electrostatic potential, HSE06's valence-band top lies 0.36 eV below r²SCAN's, and its conduction-band bottom 0.09 eV above r²SCAN's, whose gap is 2.13 eV with the supercell's settings. These values leave out spin–orbit coupling, which narrows the ground state's gap by 0.43 eV. Unless it is said below, a deep level stays put while those edges move, so its depth changes by that edge's shift.", "At a charge of +1, it has 6 S at 2.56 to 2.70 Å, where Cd had 6 S at 2.61 to 2.79 Å. At a charge of −1, it has 6 S at 2.83 to 2.90 Å, where Cd had 6 S at 2.61 to 2.79 Å.", "The following capture's numbers are only for information, and aren't settled, since the energy of one of its two charges isn't. At a charge of −1 the defect can capture a hole from the valence-band top, which frees 2.21 eV. The atoms then move, by 3.5 amu^½ Å in mass-weighted distance, and give 0.45 eV to phonons, so the emission peaks at 1.76 eV. Of that relaxation, 0.16 eV is the correction for the cell's size, mostly for the ions' polarisation beyond it. The motion and its forces are only those within the cell. By the forces that set off that motion, the phonons' mean energy is 24 meV, and so the Huang–Rhys factor is 19. That makes the band 0.24 eV wide at half its height in the cold, and 0.37 eV at 300 K. The two states' parabolas cross 1.7 eV up, which is the classical barrier to capture without light. Any error in HSE06's gap passes into these energies. This capture is at the level (0/−1), 2.21 eV above the valence-band top and 0.37 eV below the conduction-band bottom. That isn't among the levels above, since the state at a charge of 0 misses being stable by 0.12 eV where it comes nearest. In that state, with one unpaired electron and 34% of the atoms' spin on one In, it has 6 S at 2.69 to 2.79 Å, where Cd had 6 S at 2.61 to 2.79 Å.", "The charge 0 misses being stable by 0.12 eV. But its electron is taken to move with the conduction-band bottom from r²SCAN to HSE06, which adds 0.09 eV, while those at −1 aren't, in much the same structure. So it may be stable, and its energy and levels aren't settled. Whether a charge more negative than 0 is stable isn't known, since that turns on an energy that this method can't give.", "These numbers aren't settled, and are only for information. The charges that came out stable are +1 and −1. With the Fermi level at the valence-band top, the formation energy came out at 0.89 eV at a charge of 0 and 3.10 eV at −1. Counted from the valence-band top, the runs put the level (+1/−1) at 2.33 eV.", "Br₂ is taken as no richer than at 1000 K and 1 bar, and all else is at 0 K. With the Fermi level less than 1.56 eV above the valence-band top its energy is below zero, so it would form until it had pushed the Fermi level back."], "on_the_method": {"known_error": "Twenty donors' levels were 0.15 eV from measured ones on average, but the seven deeper than 0.1 eV were 0.4 off and the worst 1.4; formation energies were 0.5 eV off for Schottky and Frenkel pairs, nearly all in halides, and a like calculation of neutral oxygen vacancies was 0.8 eV off."}}, "run_times": {"this_property": ["Our DFT code, r²SCAN single point, 2 runs (10 atoms): 8 s (40 k-points) and 15 s (162 k-points) on 4 vCPUs (AMD EPYC).", "Our DFT code, HSE06 single point with band energies (10 atoms, 48 k-points, bands at 1 k-point): 42 s on 16 vCPUs (AMD EPYC).", "Our DFT code, r²SCAN single point with band energies (10 atoms, 96 k-points, bands at 4 k-points): 19 s on 4 vCPUs (Intel Xeon).", "Our DFT code, r²SCAN DFPT Γ-point phonons, permittivity and Born charges with their ground state (10 atoms, 60 k-points, further k-points of its own for the field's response): 53 s on 16 vCPUs (AMD EPYC).", "pydefect, finite-size charge corrections, 12 runs: 2 to 3 s each on 4 vCPUs, summing to 28 s.", "Its runs, timed or not, include those on the perfect crystal, and any on an element, but not those behind its hull of competing phases."]}}